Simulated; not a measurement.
{"material": "amorphous SiO₂/largely crystalline HfO₂ with an oxide layer of 75% Eu and 25% La", "family": "dipole layers between amorphous silica and largely crystalline hafnia", "design": {"dopant": "Eu", "codopant": "La", "share": 25}, "added_cations_1e14_per_cm2": {"Eu": 5.44, "La": 1.81}, "method": "Learned potentials made this structure. NEP89 quenched the two films, and PET-MAD relaxed them, and then, with every mass set to 25 u, melted the middle of the stack at 5000 K, held it at 3200 K for 4.5 ps, cooled it to 1400 K in 9 ps and then to 100 K, and relaxed it. r²SCAN in VASP at 420 eV (PAW, Γ point, dipole correction) then relaxed it for up to 12 steps, towards 0.12 eV/Å. Atoms tagged 0 stayed where the potentials put them, and those tagged 2 moved as one body. A threshold shift is the vacuum step of a blank, which is the same stack with a layer of HfO₂, less this stack's. The learned potential is poor for open 4f shells, so it melted Y in place of Eu, and only the DFT relaxation tells the two apart. There Eu is trivalent, with its 4f electrons held in the core, so their levels are left out of the gap. Our DFT code has no PAW file of Eu, Gd or Yb with 4f in the core, so VASP calculated these cells. The undoped ones are our DFT code's.", "check_against_measurements": "This method missed its check: for six elements, differences between mean shifts were 0.32 V off, where 0.25 was allowed and predicting no change gives 0.44. That supports a large change's direction, and not its size. The other quantities are unchecked. No measured shift was compared for Eu.", "limits": "There is no silicon channel, gate metal or fixed charge, and the layer was put at the interface by hand. The potentials have no explicit long-range electrostatics. PET-MAD's energies favour large dipoles more than r²SCAN's do, so it probably exaggerates differences between layers. The slab's free faces can set its gap. The melt's height is fixed by an assumed volume for each oxide, which the added thickness mostly repeats.", "note": "This is one small glass. Its step scatters from glass to glass by 0.6 to 1.2 V, depending on the layer, so only the mean of many is a prediction. A state's shares are of its weight inside VASP's PAW spheres, and another division would give other shares.", "zero_of_the_shifts": "The blank only adds HfO₂ to HfO₂, which should shift nothing, yet its vacuum step lies 0.26 ± 0.05 V from that of the stack with no layer, for an unknown cause. So the zero of these shifts is unsure by about that much, and those from the blank were mostly more negative than the measured ones.", "threshold_shift_of_all_cells_V": {"mean": -0.453, "standard_error": 0.068, "cells": 128, "mean_from_the_stack_with_no_layer": -0.188}, "r2SCAN": {"vacuum_step_hafnia_less_silica_eV": -1.017, "slab_gap_eV": 3.625, "highest_filled_state_shares": {"Si": 0.0, "O": 0.91, "Hf": 0.04, "Eu": 0.02, "La": 0.03}, "lowest_empty_state_shares": {"Si": 0.3, "O": 0.63, "Hf": 0.0, "Eu": 0.08, "La": 0.0}, "threshold_shift_V": -0.375, "largest_force_left_eV_per_angstrom": 0.275, "dopants": {"Eu": {"effective_coordination_number": 4.73, "oxygen_bond_angstrom": 2.313, "share_of_its_oxygens_on_Si": 0.4, "share_of_its_oxygens_on_Hf": 0.56}, "La": {"effective_coordination_number": 5.18, "oxygen_bond_angstrom": 2.408, "share_of_its_oxygens_on_Si": 0.09, "share_of_its_oxygens_on_Hf": 0.73}}, "Si_O_Si_bridges": 44, "oxygens_on_one_Si": 8, "O_O_bonds": 0}, "structure_from_the_learned_potentials": {"cell_angstrom": [10.5, 10.5, 29.0], "elements": "Si O O O O O O O O O Si Si O Si O O O O O Si O O Si Si Si O O Si O O O O O Si Si Si Si O O O Si O Si O O Si O Si O O O O O O O Si Si O O Si O Si Si O O Si O O O O O Si Hf Hf O Hf Hf O O O Hf O Hf O O O O O O O O O O O Hf Hf O O O O O O O O O O O Hf O O O Hf O Hf Hf O Hf O O Hf O Hf Hf O O Hf O O Hf O O Hf Hf O Hf O O O Hf O Hf O O Hf O Eu O Eu O O La La O Eu Eu Eu O O O Eu O O O O", "tags": "01001000000011111010000110011010001111010101011010101011001001100001111011121212221222222221112211222112122112121211121212221112211121211112122111111111111111111111", "positions_angstrom": [[1.001, 0.464, 6.1], [0.863, 9.313, 9.847], [0.733, 9.462, 5.474], [10.414, 1.648, 5.759], [2.988, 8.795, 11.475], [9.079, 9.995, 8.438], [3.467, 5.588, 7.312], [7.79, 6.24, 5.112], [2.524, 7.428, 5.487], [0.857, 7.606, 7.425], [3.625, 1.691, 6.564], [9.263, 5.832, 5.695], [3.791, 4.695, 12.144], [4.019, 9.104, 12.8], [5.402, 9.673, 13.883], [7.578, 4.246, 12.499], [6.931, 6.541, 11.552], [1.061, 4.887, 7.662], [0.68, 7.707, 11.866], [0.24, 6.236, 8.055], [2.949, 3.075, 7.051], [9.174, 3.035, 7.792], [0.988, 7.881, 5.823], [7.955, 5.294, 11.321], [2.652, 4.052, 11.227], [4.939, 6.402, 5.164], [7.831, 2.153, 5.734], [8.925, 1.469, 10.857], [0.103, 6.432, 9.62], [4.55, 7.909, 7.244], [4.868, 1.129, 10.441], [6.599, 3.22, 7.792], [0.977, 0.293, 7.706], [2.572, 4.368, 7.925], [8.421, 2.982, 13.174], [0.066, 10.418, 8.993], [0.345, 6.264, 11.206], [7.414, 8.816, 10.188], [10.41, 6.859, 5.102], [5.379, 8.754, 11.748], [3.802, 6.824, 6.279], [7.847, 2.22, 9.868], [9.294, 2.764, 6.168], [7.951, 4.729, 9.76], [5.089, 1.95, 5.896], [6.283, 7.822, 10.802], [2.34, 2.472, 11.649], [7.906, 3.385, 8.769], [8.044, 0.342, 11.537], [3.947, 0.714, 7.797], [3.626, 0.321, 12.806], [9.305, 6.053, 7.319], [10.246, 1.158, 9.967], [6.349, 5.993, 7.274], [1.326, 5.026, 11.484], [2.195, 1.192, 12.696], [7.565, 9.588, 8.768], [6.233, 4.165, 5.337], [0.27, 7.671, 15.35], [6.339, 5.727, 5.667], [6.504, 0.295, 8.542], [5.052, 0.768, 8.967], [1.422, 9.098, 11.371], [2.498, 0.951, 5.652], [7.126, 8.416, 7.749], [6.422, 2.822, 6.205], [9.533, 4.225, 5.443], [9.406, 5.837, 11.852], [5.505, 7.201, 9.524], [2.833, 4.093, 9.528], [1.145, 10.495, 12.185], [5.906, 7.376, 7.979], [1.761, 2.851, 19.75], [8.837, 3.103, 19.759], [8.846, 9.435, 18.262], [8.771, 7.024, 23.469], [5.448, 8.076, 19.779], [1.767, 8.278, 21.884], [3.53, 9.136, 20.012], [1.77, 0.303, 22.079], [3.52, 9.69, 22.368], [5.269, 8.278, 21.886], [5.712, 9.015, 15.726], [0.023, 5.874, 23.892], [3.52, 3.067, 23.84], [8.77, 5.551, 22.083], [0.02, 8.314, 23.841], [5.268, 3.028, 21.883], [7.016, 3.066, 23.839], [7.019, 8.316, 23.844], [3.521, 0.627, 23.893], [1.446, 9.436, 18.139], [5.535, 1.364, 18.615], [3.495, 4.274, 20.218], [3.52, 4.439, 22.368], [0.02, 9.689, 22.371], [4.579, 6.63, 18.799], [6.706, 0.295, 16.357], [0.02, 3.066, 23.837], [7.019, 0.627, 23.898], [1.77, 3.029, 21.883], [7.044, 9.561, 20.243], [3.392, 1.716, 19.854], [3.52, 5.876, 23.895], [5.388, 7.034, 15.727], [8.769, 8.278, 21.886], [5.272, 0.303, 22.079], [9.45, 8.756, 16.339], [9.274, 7.03, 17.614], [5.269, 5.553, 22.08], [0.058, 4.27, 20.198], [7.019, 9.689, 22.373], [5.067, 4.054, 17.927], [1.771, 7.023, 23.466], [5.067, 3.028, 19.719], [10.098, 0.28, 16.4], [7.037, 0.115, 18.301], [8.769, 0.302, 22.084], [5.919, 8.88, 17.993], [5.27, 1.774, 23.467], [1.906, 6.809, 18.18], [8.77, 1.774, 23.468], [5.269, 7.024, 23.469], [7.018, 5.877, 23.893], [3.061, 5.743, 15.951], [10.44, 0.384, 18.505], [7.172, 6.946, 19.742], [0.02, 0.626, 23.894], [1.771, 1.776, 23.466], [0.02, 9.487, 20.228], [0.044, 1.752, 19.99], [0.049, 5.431, 18.292], [7.018, 4.44, 22.368], [7.592, 4.963, 15.686], [0.021, 4.44, 22.367], [8.514, 1.542, 18.497], [6.945, 3.738, 20.234], [0.163, 4.62, 16.375], [8.827, 8.034, 19.774], [1.772, 5.554, 22.076], [1.619, 8.161, 19.689], [3.516, 8.317, 23.838], [8.769, 3.028, 21.884], [3.407, 5.298, 17.862], [4.924, 3.662, 14.921], [6.097, 0.631, 12.38], [9.423, 2.507, 11.99], [0.506, 2.32, 15.73], [3.807, 9.522, 16.41], [1.527, 1.589, 17.854], [6.493, 2.81, 15.952], [6.861, 6.163, 17.389], [7.76, 8.292, 15.59], [2.437, 7.863, 15.862], [9.475, 5.563, 14.964], [4.401, 5.522, 14.153], [8.774, 4.462, 18.344], [7.239, 2.003, 13.678], [1.784, 4.185, 18.256], [3.378, 0.185, 18.216], [9.419, 3.36, 14.39], [1.703, 1.738, 14.13], [10.482, 6.908, 19.918], [3.459, 7.975, 13.861]]}, "structure_after_r2SCAN": {"cell_angstrom": [10.5, 10.5, 29.0], "elements": "Si O O O O O O O O O Si Si O Si O O O O O Si O O Si Si Si O O Si O O O O O Si Si Si Si O O O Si O Si O O Si O Si O O O O O O O Si Si O O Si O Si Si O O Si O O O O O Si Hf Hf O Hf Hf O O O Hf O Hf O O O O O O O O O O O Hf Hf O O O O O O O O O O O Hf O O O Hf O Hf Hf O Hf O O Hf O Hf Hf O O Hf O O Hf O O Hf Hf O Hf O O O Hf O Hf O O Hf O Eu O Eu O O La La O Eu Eu Eu O O O Eu O O O O", "tags": "01001000000011111010000110011010001111010101011010101011001001100001111011121212221222222221112211222112122112121211121212221112211121211112122111111111111111111111", "positions_angstrom": [[1.001, 0.464, 6.1], [0.778, 9.295, 9.834], [0.733, 9.462, 5.474], [10.414, 1.648, 5.759], [2.974, 8.887, 11.294], [9.079, 9.995, 8.438], [3.467, 5.588, 7.312], [7.79, 6.24, 5.112], [2.524, 7.428, 5.487], [0.857, 7.606, 7.425], [3.625, 1.691, 6.564], [9.263, 5.832, 5.695], [3.85, 4.648, 12.074], [4.014, 9.157, 12.624], [5.373, 9.708, 13.711], [7.553, 4.223, 12.363], [6.944, 6.571, 11.562], [1.061, 4.887, 7.662], [0.705, 7.703, 11.857], [0.24, 6.236, 8.055], [2.949, 3.075, 7.051], [9.174, 3.035, 7.792], [0.988, 7.881, 5.823], [7.949, 5.321, 11.251], [2.674, 4.049, 11.188], [4.939, 6.402, 5.164], [7.831, 2.153, 5.734], [8.948, 1.485, 10.857], [0.086, 6.426, 9.62], [4.55, 7.909, 7.244], [4.885, 1.318, 10.382], [6.599, 3.22, 7.792], [0.977, 0.293, 7.706], [2.572, 4.368, 7.925], [8.476, 3.064, 13.124], [0.05, 10.434, 8.981], [0.367, 6.262, 11.198], [7.476, 8.786, 10.171], [10.41, 6.859, 5.102], [5.352, 8.822, 11.58], [3.802, 6.824, 6.279], [7.852, 2.26, 9.898], [9.294, 2.764, 6.168], [7.959, 4.776, 9.697], [5.089, 1.95, 5.896], [6.306, 7.843, 10.773], [2.302, 2.48, 11.565], [7.906, 3.385, 8.769], [8.049, 0.356, 11.503], [3.947, 0.714, 7.797], [3.589, 0.364, 12.688], [9.305, 6.053, 7.319], [10.251, 1.194, 9.934], [6.349, 5.993, 7.274], [1.353, 5.034, 11.467], [2.162, 1.22, 12.625], [7.565, 9.588, 8.768], [6.233, 4.165, 5.337], [0.111, 7.983, 15.068], [6.339, 5.727, 5.667], [6.504, 0.295, 8.542], [5.06, 0.82, 8.952], [1.396, 9.113, 11.327], [2.498, 0.951, 5.652], [7.126, 8.416, 7.749], [6.422, 2.822, 6.205], [9.533, 4.225, 5.443], [9.404, 5.846, 11.843], [5.536, 7.169, 9.519], [2.844, 4.108, 9.508], [1.109, 10.494, 12.17], [5.906, 7.376, 7.979], [1.695, 2.995, 19.396], [8.787, 3.292, 19.424], [8.75, 9.636, 17.966], [8.687, 7.198, 23.112], [5.331, 8.248, 19.477], [1.683, 8.452, 21.528], [3.42, 9.3, 19.737], [1.687, 0.477, 21.723], [3.436, 9.864, 22.012], [5.186, 8.452, 21.53], [5.648, 9.1, 15.557], [-0.061, 6.048, 23.536], [3.436, 3.241, 23.483], [8.686, 5.725, 21.726], [-0.064, 8.488, 23.485], [5.184, 3.201, 21.527], [6.932, 3.24, 23.482], [6.936, 8.49, 23.488], [3.437, 0.801, 23.536], [1.347, 9.549, 17.818], [5.541, 1.651, 18.191], [3.388, 4.461, 19.811], [3.436, 4.613, 22.012], [-0.064, 9.862, 22.014], [4.512, 6.789, 18.523], [6.826, 0.278, 16.112], [-0.063, 3.239, 23.481], [6.935, 0.8, 23.541], [1.687, 3.202, 21.527], [6.957, 9.744, 19.925], [3.38, 1.917, 19.546], [3.437, 6.05, 23.539], [5.281, 7.176, 15.708], [8.685, 8.452, 21.53], [5.188, 0.476, 21.722], [9.284, 9.028, 16.017], [9.146, 7.259, 17.378], [5.185, 5.727, 21.723], [-0.006, 4.454, 19.846], [6.936, 9.863, 22.016], [5.05, 4.268, 17.635], [1.688, 7.197, 23.11], [5.012, 3.209, 19.384], [10.007, 0.546, 16.162], [6.978, 0.281, 18.086], [8.685, 0.476, 21.727], [5.596, 9.246, 17.783], [5.187, 1.948, 23.11], [1.864, 6.906, 17.941], [8.686, 1.948, 23.112], [5.186, 7.198, 23.112], [6.934, 6.051, 23.536], [3.102, 5.705, 15.714], [10.38, 0.546, 18.194], [7.08, 7.182, 19.426], [-0.063, 0.8, 23.537], [1.687, 1.949, 23.11], [-0.067, 9.655, 19.9], [-0.033, 1.944, 19.657], [-0.028, 5.662, 17.941], [6.935, 4.613, 22.012], [7.191, 5.131, 15.235], [-0.063, 4.613, 22.011], [8.413, 1.718, 18.244], [6.891, 3.968, 19.881], [0.109, 5.211, 15.99], [8.77, 8.207, 19.423], [1.689, 5.727, 21.72], [1.53, 8.326, 19.379], [3.432, 8.491, 23.482], [8.685, 3.202, 21.528], [3.316, 5.41, 17.646], [4.851, 3.357, 14.717], [6.058, 0.823, 12.359], [9.482, 2.526, 11.976], [0.595, 2.721, 15.616], [3.697, 9.632, 16.008], [1.51, 1.7, 17.637], [6.524, 2.822, 15.84], [6.763, 6.161, 17.236], [7.701, 8.272, 15.239], [2.352, 7.882, 15.539], [9.162, 5.978, 14.602], [4.705, 5.411, 14.075], [8.759, 4.551, 17.899], [7.367, 2.045, 13.68], [1.633, 4.251, 17.806], [3.376, 0.293, 17.867], [9.401, 3.631, 14.305], [1.7, 1.816, 14.047], [10.41, 7.087, 19.605], [3.462, 7.98, 13.616]]}, "run_times": ["melt and quench of 2 cells with the learned potential PET-MAD, 64 runs (164 atoms): 1,841 to 7,386 s each on 4 vCPUs (AMD EPYC, Intel Xeon).", "r²SCAN relaxation in VASP, 128 runs (164 atoms): 1,684 to 7,032 s each on 16 vCPUs (AMD EPYC, Intel Xeon).", "HSE06 single point in VASP, 4 runs (164 atoms): 1,469 to 5,395 s each on 16 vCPUs (AMD EPYC, Intel Xeon)."]}